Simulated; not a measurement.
{"formula": "Au5Sn", "space_group": "P-1", "property": "Mössbauer parameters", "of": {"nucleus": "197Au"}, "method": {"name": "r²SCAN", "program": "dft", "known_error": "Those of linear gold(I) were 11 to 38% too small, and those of square-planar gold(III) up to 1.9 mm/s off, most of all where the measured one is near zero."}, "notes": ["Spin–orbit coupling is left out, which can move the gradients at and beside Au and Sn. In our tests it moved some heavy elements' by next to nothing, and Bi's in Bi₂Se₃ by over half.", "The remaining notes are on the crystal's structure and ground state.", "The crystal's structure is within 0.1 Å of space group C2/m."], "values": {"sites": {"Au1": {"isomer_shift_mm_per_s": null, "quadrupole_splitting_mm_per_s": 0.86, "Vzz_1e21_V_per_m2": 7.99, "asymmetry": 0.31, "Vzz_axis": "along c (towards a neighbouring Sn)"}, "Au2": {"isomer_shift_mm_per_s": null, "quadrupole_splitting_mm_per_s": -0.55, "Vzz_1e21_V_per_m2": -5.16, "asymmetry": 0.27, "Vzz_axis": "at 41° to its shortest bond (to Au)"}, "Au3": {"isomer_shift_mm_per_s": null, "quadrupole_splitting_mm_per_s": 0.65, "Vzz_1e21_V_per_m2": 5.63, "asymmetry": 0.73, "Vzz_axis": "at 71° to its shortest bond (to Au)"}}}, "structure": {"cell": {"a": 4.207, "b": 5.157, "c": 5.893, "alpha": 72.66, "beta": 90.22, "gamma": 66.34}, "sites": [["Au", "1a", 0, 0, 0], ["Au", "2i", 0.3327, 0.3331, 0.1642], ["Au", "2i", 0.3325, 0.3364, 0.6711], ["Sn", "1b", 0, 0, 0.5]], "relaxed_in": "r²SCAN", "starting_structure": "a calculated one from the Alexandria database"}, "ground_state": {"method": "r²SCAN", "program": "dft", "energy_above_hull_meV_per_atom": 57, "magnetic_order": "none"}, "notes_on_the_results": {"notes": ["The parameters are for atoms at rest. Velocities are for the γ ray of 77.3 keV. The splitting has the sign of eQVzz, for the ground level's tabulated quadrupole moment Q of +547 mb (Stone, IAEA, INDC(NDS)-0833, 2021). A site's number counts its element's sites in the structure's order.", "At Au1 the isomer shift comes out as −0.60 mm/s.", "At Au2 the isomer shift comes out as −0.52 mm/s.", "At Au3 the isomer shift comes out as −0.15 mm/s.", "By Löwdin's projections in the DFT code, Au1's d orbitals hold 9.75 electrons, and dxy + dx²−y² − (dxz + dyz)/2 − dz² is +0.05, with z along the axis of Vzz; Au2's d orbitals hold 9.75 electrons, and dxy + dx²−y² − (dxz + dyz)/2 − dz² is −0.02, with z along the axis of Vzz; Au3's d orbitals hold 9.74 electrons, and dxy + dx²−y² − (dxz + dyz)/2 − dz² is +0.02, with z along the axis of Vzz. These counts move charge from anions to cations, so they compare only between sites with like neighbours, and to about 0.03 electron. A positive imbalance makes Vzz more positive, but uneven p orbitals, which aren't counted, often outweigh it.", "The isomer shift is against a source in Pt, from the density at the nucleus by a straight line that is fitted to the measured shifts of 12 sites. It misses those by nearly a fifth of their range, so the shift isn't given as a value.", "The remaining notes are on the crystal's structure and ground state.", "Another structure of this formula, a measured one (COD 1510571) in space group R32, lies 19 meV per atom below the crystal."]}, "run_times": {"this_property": ["r²SCAN single point with electric field gradients (6 atoms, 3,840 k-points): 3.3 min on 16 vCPUs (Intel Xeon).", "r²SCAN single point with electric field gradients on a coarser k-mesh as a check (6 atoms, 1,728 k-points): 34 s on 16 vCPUs (Intel Xeon).", "r²SCAN single point (6 atoms, 910 k-points): 28 s on 16 vCPUs (AMD EPYC).", "Together these used 69 vCPU-minutes."]}}